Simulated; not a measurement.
{"formula": "Ag2Al2Te3Se", "space_group": "C2", "property": "effective masses", "method": {"name": "r²SCAN+rVV10 without spin–orbit coupling or phonons, as the bare bands' conductivity masses, averaged over each edge's carriers at 300 K", "program": "The DFT code and BoltzTraP2 26.3.1", "known_error": "In our tests against HSE06 with spin–orbit coupling, r²SCAN's mean masses were 8% off for the electrons of 12 semiconductors and 13% off for the holes of nine, which were mostly too light."}, "notes": ["A carrier's mass is the harmonic mean over directions.", "The distance to the next band is the least at one k-point, among the states within 0.1 eV of the edge.", "Spin–orbit coupling on its heavy atoms can change the masses markedly.", "The remaining notes are on the crystal's structure and ground state.", "r²SCAN+rVV10 puts Cu's and Ag's filled d levels too high, so such a compound's gap is typically 0.6 to 1.1 eV too narrow, and can close.", "With spin–orbit coupling a gap in r²SCAN+rVV10 is usually too narrow, so it needn't be nearer the real one than the gap without."], "structure": {"cell": {"a": 13.18, "b": 6.29, "c": 6.219, "beta": 117.15}, "sites": [["Ag", "4c", 0.1189, 0, 0.8584], ["Al", "4c", 0.1204, 0.478, 0.3821], ["Te", "2a", 0, 0.711, 0], ["Te", "4c", 0.2501, 0.7352, 0.7304], ["Se", "2b", 0, 0.2704, 0.5]], "relaxed_in": "r²SCAN+rVV10", "starting_structure": "a calculated one from the Open Quantum Materials Database"}, "values": {"electron_mass_mₑ": 0.16, "electron_masses_by_direction_mₑ": {"at 13° from a": 0.15, "at 13° from the normal to the ab plane": 0.17, "along b": 0.17}, "electron_density_of_states_mass_mₑ": 0.16, "effective_density_of_conduction_states_at_300_K_per_cm3": 1.5e+18, "conduction_bottom_at": "Γ", "distance_to_the_next_conduction_band_eV": 0.7, "hole_mass_mₑ": 0.54, "hole_masses_by_direction_mₑ": {"at 28° from the normal to the ab plane": 0.29, "along b": 0.73, "at 28° from a": 1.5}, "hole_density_of_states_mass_mₑ": 0.64, "effective_density_of_valence_states_at_300_K_per_cm3": 1.3e+19, "valence_top_at": "Γ", "distance_to_the_next_valence_band_eV": 0.14}, "ground_state": {"method": "r²SCAN+rVV10", "program": "dft", "energy_above_hull_meV_per_atom": 16, "magnetic_order": "none"}, "run_times": {"this_property": ["r²SCAN+rVV10 single point with band energies, 2 runs (8 atoms, 48 k-points): 25 s (bands at 65 k-points) and 25 s (bands at 46 k-points) on 4 vCPUs (AMD EPYC).", "r²SCAN+rVV10 single point with band energies, 4 runs (8 atoms, 48 k-points): from 19 s (bands at 269 k-points) to 32 s (bands at 320 k-points) on 16 vCPUs (AMD EPYC), summing to 1.7 min.", "BoltzTraP2, band interpolation and Boltzmann transport (8 atoms, 4 bands, 642 irreducible k-points): 37 s on 4 vCPUs (AMD EPYC).", "Together these used 33 vCPU-minutes."]}}